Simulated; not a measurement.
{"formula": "Sc6Fe2Bi", "space_group": "Immm", "property": "relaxed structure and formation energy", "method": {"name": "r²SCAN", "program": "our DFT code", "known_error": "On magnetic metals in our tests, it missed measured formation enthalpies by 0.08 eV per atom and volumes by 2% on average. Its competing phases and elements may have used any of our builds. Put on one zero, their energies agreed within 0.13 meV per atom in nine of ten, but about one magnetic run in fifty ended in another state."}, "notes": ["A learned potential took the relaxation's first steps, and DFT finished it. No distortion of lower symmetry was looked for, except any that an order of spins or orbitals brings, so the crystal may be unstable against one.", "The values with spin–orbit coupling rest on a further run, with no atom moved and the spins started along c. All the others leave it out. In our tests on six compounds, our DFT code and VASP differed by 0.01 eV per atom on average in the coupling's effect on the formation energy.", "The hull is built from a list of measured and predicted phases of these elements, in the same method. Most of those were relaxed by a learned potential and then loosely by DFT, which in a few left the potential's cell as it was.", "In our tests the cohesive energies of 22 transition metals missed by 0.4 eV per atom on average, and a compound carries its elements' errors in proportion.", "Without spin–orbit coupling, which lowers free atoms of Tl, Pb, Bi and Po, the cohesive energy is too high.", "The states at the Fermi level are averaged over about 0.1 eV.", "A label such as Sc1 counts that element's sites, in the structure's order.", "Our list of phases has no other structure of this formula, so none was compared.", "r²SCAN puts the magnetic metals Cr, Fe and Co too low in energy beside many of their compounds, so one that has been made can seem unstable, most of all where that element is among its competing phases. In our tests, the formation energies of CoSb, Co₂P, Zr₂Co, HfCo₂, FeGe, FeSi and Cr₃Si lay about 0.1 to 0.2 eV per atom above measured ones, but those of Pt's alloys with Cr or Fe (CrPt₃, FePt, FePt₃ and Fe₃Pt) lay about as far below.", "r²SCAN can give a metal moments that are too large, or that the real one lacks, and can choose the wrong order."], "caution": "Some of these results are doubtful; see the notes after them.", "structure": {"cell": {"a": 8.98, "b": 9.089, "c": 9.448}, "sites": [["Sc", "8l", 0, 0.2008, 0.1876], ["Sc", "8m", 0.2768, 0, 0.2377], ["Sc", "8n", 0.3126, 0.2837, 0], ["Fe", "4e", 0.1211, 0, 0], ["Fe", "4i", 0, 0, 0.3864], ["Bi", "2b", 0, 0.5, 0.5], ["Bi", "2d", 0.5, 0, 0.5]], "relaxed_in": "r²SCAN", "before_relaxation": {"source": "a calculated one from the Alexandria database", "space_group": "Immm", "cell": {"a": 8.941, "b": 9.009, "c": 9.364}, "sites": [["Sc", "8l", 0, 0.1986, 0.1876], ["Sc", "8m", 0.2716, 0, 0.2348], ["Sc", "8n", 0.3106, 0.2857, 0], ["Fe", "4e", 0.1217, 0, 0], ["Fe", "4i", 0, 0, 0.3861], ["Bi", "2b", 0, 0.5, 0.5], ["Bi", "2d", 0.5, 0, 0.5]]}}, "values": {"formation_energy_eV_per_atom": -0.202, "energy_above_hull_meV_per_atom": 73, "cohesive_energy_eV_per_atom": 4.18, "band_gap_eV": 0.0, "states_at_fermi_level_per_eV_per_atom": 0.63, "unenhanced_sommerfeld_coefficient_mJ_per_K2_per_mol_of_atoms": 1.5, "density_g_per_cm3": 5.09, "volume_Å3_per_atom": 21.42, "magnetic_order": "ferromagnetic", "kind_of_order_is_decided_in_this_method": false, "net_moment_μB_per_formula_unit": 1.33, "formation_energy_with_spin_orbit_eV_per_atom": -0.19, "band_gap_with_spin_orbit_eV": 0.0, "states_at_fermi_level_with_spin_orbit_per_eV_per_atom": 0.63, "dimensions_of_bonding": 3, "is_polar": false, "nearest_neighbours_Å": {"Fe–Fe": 2.15, "Sc–Fe": 2.62, "Sc–Bi": 3.01}, "neighbours": {"Sc1": "3 Fe (1 at 2.62 and 2 at 2.77 Å), 10 Sc at 3.12 to 3.65 Å and 1 Bi at 3.25 Å", "Sc2": "2 Fe at 2.65 and 2.85 Å, 2 Bi at 3.01 and 3.19 Å and 8 Sc at 3.12 to 3.45 Å [distorted cuboctahedron]", "Sc3": "3 Fe (2 at 2.80 and 1 at 3.10 Å), 2 Bi at 3.08 and 3.43 Å and 9 Sc at 3.26 to 3.43 Å", "Fe1": "1 Fe at 2.17 Å, 8 Sc (2 at 2.65, 4 at 2.77 and 2 at 3.10 Å) and 1 Bi at 3.40 Å", "Fe2": "1 Fe at 2.15 Å and 8 Sc (2 at 2.62, 4 at 2.80 and 2 at 2.85 Å)", "Bi1": "8 Sc (4 at 3.01 and 4 at 3.08 Å) and 2 Fe at 3.40 Å", "Bi2": "12 Sc (4 at 3.19, 4 at 3.25 and 4 at 3.43 Å) [icosahedron]"}, "lowest_mixture_of_other_formulas": [{"formula": "Sc2Bi", "space_group": "P4/nmm", "share_of_atoms": 0.333, "formation_energy_eV_per_atom": -0.66, "structure_is_by_analogy": true}, {"formula": "ScFe2", "space_group": "Fd-3m", "share_of_atoms": 0.333, "formation_energy_eV_per_atom": -0.164, "structure_is_from": "the Materials Project"}, {"formula": "Sc", "share_of_atoms": 0.333}], "energy_above_that_mixture_meV_per_atom": 73}, "notes_on_the_results": {"notes": ["The formation energy is relative to hcp Sc (ferromagnetic in r²SCAN, unlike the real metal; the moments lower that metal by about 40 meV per Sc atom), ferromagnetic bcc Fe and rhombohedral Bi.", "The magnetic order is undecided, since the lowest states are too close to rank with confidence."]}, "run_times": {"relaxation_and_ground_state": ["The learned potential PET-OMat, first guess at the structure, which DFT may not use (18 atoms): 8 s on 4 vCPUs (Intel Xeon).", "Our DFT code, r²SCAN single point, 2 runs (18 atoms): 10 s (108 k-points, light settings) and 33 s (3×3×3 k-mesh, spin-polarised) on 4 vCPUs.", "Our DFT code, r²SCAN single point, 30 runs (spin-polarised): from 16 s (18 atoms, 108 k-points, light settings) to 3.0 min (72 atoms, 64 k-points) on 16 vCPUs, summing to 28 min.", "Our DFT code, r²SCAN relaxation, 3 runs (spin-polarised): from 42 s (18 atoms, 108 k-points, 6 steps) to 2.6 min (72 atoms, 24 k-points, 5 steps) on 16 vCPUs (AMD EPYC), summing to 4.5 min.", "Our DFT code, r²SCAN single point, 2 runs (18 atoms, spin-polarised, light settings): 27 s (108 k-points) and 39 s (128 k-points) on 16 vCPUs (AMD EPYC).", "Our DFT code, r²SCAN single point with band energies (18 atoms, 256 k-points, bands at 102 k-points, spin-polarised): 81 s on 16 vCPUs (AMD EPYC).", "Our DFT code, r²SCAN single point with density of states (18 atoms, 4×4×4 k-mesh, 8×8×8 k-mesh for the density of states, spin-polarised): 31 s on 16 vCPUs (AMD EPYC).", "Our DFT code, r²SCAN+SOC single point with density of states (18 atoms, 4×4×4 k-mesh, 8×8×8 k-mesh for the density of states): 2.5 min on 16 vCPUs (AMD EPYC).", "Together these used 10 vCPU-hours."]}}